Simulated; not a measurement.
{"formula": "Bi4Ti3O12", "space_group": "Cc", "property": "refractive index and optical absorption", "method": {"name": "r²SCAN by independent particles, moved to HSE06's gap, without excitons, local fields, phonons or spin–orbit coupling", "program": "dft", "known_error": "In our tests on 54 crystals with direct gaps over 1.2 eV, it missed the refractive index measured below the gap by 3% on average, while Abbe numbers were about a quarter too high, and absorption near the edge was often only half the measured."}, "notes": ["If p, d or f levels of Bi form a band edge, spin–orbit coupling mixes them, which can brighten a weak or forbidden transition, though not one that parity forbids, and can shrink the spread between polarisations.", "The onsets share the error of HSE06's gap. In our tests on 25 oxides of early transition metals to which it gave 2 to 4 eV, HSE06 missed the measured gap, mostly an edge of absorption, by 0.4 eV on average, and was usually too wide.", "The remaining notes are on the crystal's structure and ground state.", "With spin–orbit coupling a gap in r²SCAN is usually too narrow, so it needn't be nearer the real one than the gap without."], "caution": "Some of these results are doubtful; see the notes after them.", "structure": {"cell": {"a": 33.182, "b": 5.397, "c": 5.457, "beta": 90.08}, "sites": [["Bi", "4a", 0, 0.2411, 0], ["Bi", "4a", 0.0768, 0.2506, 0.4926], ["Bi", "4a", 0.2231, 0.2552, 0.474], ["Bi", "4a", 0.3564, 0.2501, 0.4682], ["Ti", "4a", 0.161, 0.2487, 0.9239], ["Ti", "4a", 0.2917, 0.2468, 0.9266], ["Ti", "4a", 0.4182, 0.2478, 0.921], ["O", "4a", 0.0394, 0.4969, 0.2196], ["O", "4a", 0.0395, 0.0021, 0.7149], ["O", "4a", 0.1088, 0.2155, 0.9177], ["O", "4a", 0.1687, 0.4665, 0.6263], ["O", "4a", 0.1787, 0.0148, 0.1738], ["O", "4a", 0.234, 0.3142, 0.879], ["O", "4a", 0.2844, 0.0405, 0.6053], ["O", "4a", 0.3014, 0.4702, 0.1718], ["O", "4a", 0.3503, 0.1766, 0.8757], ["O", "4a", 0.4014, 0.4706, 0.1771], ["O", "4a", 0.4148, 0.0499, 0.6033], ["O", "4a", 0.471, 0.301, 0.9094]], "relaxed_in": "r²SCAN", "starting_structure": "a calculated one from the Materials Project"}, "values": {"refractive_index_at_long_wavelengths": 2.38, "electronic_permittivity": 5.68, "refractive_index_at_589_nm": 2.47, "refractive_index_at_589_nm_by_polarisation": {"at 18° from c": 2.45, "at 18° from a": 2.46, "along b": 2.51}, "birefringence_at_long_wavelengths": 0.051, "birefringence_at_589_nm": 0.061, "abbe_number": 22, "onset_of_direct_absorption_at_1_per_μm_eV": 4.13, "onset_above_band_gap_eV": 0.35, "onset_of_direct_absorption_at_10_per_μm_eV": 4.52, "direct_absorption_at_589_nm_per_μm": 0, "efficiency_of_an_ideal_solar_cell_0.5_μm_thick_by_direct_absorption_percent": 0.0}, "measured": ["Measured on Bi4Ti3O12 (phase not stated): refractive index 2.59 (single crystal).", "Measured on Bi4Ti3O12 (phase not stated): refractive index 2.6725 (at 589 nm)."], "ground_state": {"method": "r²SCAN", "program": "dft", "energy_above_hull_meV_per_atom": 0, "magnetic_order": "none"}, "notes_on_the_results": {"notes": ["Every transition is moved up by 1.06 eV, which makes the least direct gap 3.92 eV, as in HSE06. The band gap in HSE06 is 3.79 eV, and without phonons nothing is absorbed between the two.", "The transition across r²SCAN's least direct gap, at Γ, is forbidden or nearly so: its Kane energy 2|p|²/m is under 0.01 eV. The first transition at that point whose mean Kane energy is 1 eV or more lies 0.69 eV higher.", "Some polarisation reaches 1 per μm at 4.10 eV, and at 4.24 eV all of them do, a spread of 0.14 eV. The first polarisation lies along b and the last along a, 90° apart.", "Up to 11 eV, the mean ε₂, smoothed, has peaks of 9.2 at 6.1 eV and 9.1 at 7.9 eV.", "Spin–orbit coupling, which is left out, narrows the least direct gap by 0.46 eV, and may move the onsets by as much.", "The remaining notes are on the crystal's structure and ground state.", "The ground state's band edges weren't searched for again with spin–orbit coupling, so its gap with that may be too wide.", "Without spin–orbit coupling, a wide gap in r²SCAN of an oxide of Bi is typically within about 10% of the measured edge of absorption."]}, "run_times": {"this_property": ["HSE06 single point with band energies (38 atoms, 25 k-points, bands at 4 k-points): 2.0 min on 16 vCPUs (AMD EPYC).", "r²SCAN single point with independent-particle optics, 2 runs (38 atoms, 49 k-points): 60 s (1 k-point for the optics, 88 empty bands) and 14 min (138 empty bands) on 16 vCPUs (AMD EPYC).", "Together these used 4.6 vCPU-hours."]}}